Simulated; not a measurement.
{"formula": "RbSnVCl6", "space_group": "P312", "property": "band gap", "method": {"name": "HSE06, without phonons or spin–orbit coupling, but for the values that name the coupling", "program": "dft", "known_error": "In our tests on 44 magnetic insulators of 3d metals, HSE06 missed the measured gap, mostly an edge of absorption, by 0.7 eV on average, and was usually too wide."}, "notes": ["The least direct gap is taken within one spin.", "HSE06's band edges were sought on its k-mesh, at points where the ground state's bands lie at or near their edges, and where its own levels pointed to a narrower gap. So a place that symmetry doesn't fix is usually taken from those bands, and is only rough.", "HSE06 can hold up moments and open a false gap in a compound that is really a metal, as many with one d electron or a mixed valence are.", "That is with the moments along c, and is only an estimate, since a magnet's band edges may be other states in the two methods.", "Coordinates of k are in the reciprocal axes of the conventional cell.", "The remaining notes are on the crystal's structure and ground state.", "r²SCAN+U+rVV10 can choose the wrong magnetic order, or give one to a crystal that really has none."], "caution": "The crystal's structure or ground state is in some doubt; see the notes after the results.", "values": {"band_gap_eV": 1.8, "gap_type": "indirect, but nearly direct", "valence_top_at": "near k = (0.34, 0.31, 0.16)", "conduction_bottom_at": "near k = (0.65, −0.31, 0.03)", "least_direct_gap_eV": 1.82, "least_direct_gap_at": "near k = (0.35, 0.31, 0.07)", "band_gap_with_spin_orbit_eV": 1.79, "sizes_of_the_largest_moments_within_atomic_spheres_μB": {"V": 1.77}}, "structure": {"cell": {"a": 6.887, "c": 6.769}, "sites": [["Rb", "1a", 0, 0, 0], ["Sn", "1d", "1/3", "2/3", 0.5], ["V", "1f", "2/3", "1/3", 0.5], ["Cl", "6l", 0.3892, 0.0443, 0.7069]], "relaxed_in": "r²SCAN+U+rVV10 (U = 1 eV on V)", "starting_structure": "a calculated one from the Alexandria database"}, "ground_state": {"method": "r²SCAN+U+rVV10", "program": "dft", "energy_above_hull_meV_per_atom": 87, "band_gap_eV": 0.66, "band_gap_with_spin_orbit_eV": 0.65, "magnetic_order": "ferromagnetic", "kind_of_order_is_decided_in_this_method": false}, "notes_on_the_results": {"notes": ["At their nearest, the two edges' k-points lie 0.18 Å⁻¹ apart.", "Both edges belong to the majority spin.", "The gap with spin–orbit coupling is HSE06's, less the 0.01 eV that the coupling takes from the gap in r²SCAN+U+rVV10 on this structure.", "The remaining notes are on the crystal's structure and ground state.", "The magnetic order is undecided, since the lowest states are too close to rank with confidence."]}, "run_times": {"this_property": ["HSE06 single point with band energies (9 atoms, 3×3×3 k-mesh, bands at 6 k-points, spin-polarised): 58 s on 16 vCPUs (Intel Xeon)."]}}